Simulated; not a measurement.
{"formula": "BaPt2Cu", "space_group": "R3m", "property": "orbital make-up of the electronic states", "method": {"name": "r²SCAN, with Löwdin's projections of the states", "program": "our DFT code", "known_error": "In our tests on 61 crystals, our DFT code and VASP agreed within 0.05 eV on a centre and 1 point on a share nine times in ten, but another choice of orbitals often changes a share by 10 to 60% of itself, and typically moves a centre by 0.1 eV, or by 0.3 for an early metal's d and 0.7 for a metal's p."}, "notes": ["Our DFT code projects the states on free atoms' orbitals, made orthogonal by Löwdin's method, and our own script averages over energy, so counts and shares are approximate.", "A shell's centre is the mean energy of the middle 80% of its filled states, over all its element's atoms, and its marks are the means around their 10% and 90% points. Its count includes its share of the bonds, so a formally empty shell has one too.", "Energies are from the Fermi level, and states are counted down to −12 eV, or −17 for Ba 5p. A shell may have gaps between its marks, so its centre is a mean and needn't be a level. Weight in a distant band can pull a mark far out, and the centre too.", "Densities of states are of both spins, and are converged to about 5%, except beside narrow peaks and in dips. Those at the Fermi level are averaged over about 0.1 eV, so beside a steep edge they take in its tail.", "The rest of the states lies in shells that aren't named, such as most elements' outer s, or in no orbital, as between the atoms. Most metals' empty p shells aren't projected on, so their neighbours' counts and shares take in part of that weight.", "The empty d shell of Ba is projected on for the shares, and not for the counts.", "The d shell of Ba is wide enough to take in part of the neighbours' states, so its weight at the Fermi level can be too high.", "These states are calculated without spin–orbit coupling, which would split Ba 5p and Pt 5d."], "structure": {"cell": {"a": 4.477, "c": 16.171}, "sites": [["Ba", "3a", 0, 0, 0], ["Pt", "3a", 0, 0, 0.1864], ["Pt", "3a", 0, 0, 0.5055], ["Cu", "3a", 0, 0, 0.8184]], "relaxed_in": "r²SCAN", "starting_structure": "a calculated one from the Alexandria database"}, "values": {"filled_shells": {"Ba 5p": {"electrons_per_atom": 6.0, "centre_eV": -13.99, "lower_mark_eV": -14.1, "upper_mark_eV": -13.7}, "Pt 5d": {"electrons_per_atom": 9.2, "centre_eV": -3.3, "lower_mark_eV": -5.5, "upper_mark_eV": -1.3}, "Cu 3d": {"electrons_per_atom": 9.8, "centre_eV": -2.92, "lower_mark_eV": -4.3, "upper_mark_eV": -1.9}}, "states_at_the_fermi_level_per_eV_per_atom": 0.72, "mean_states_per_eV_per_atom_in_ranges_from_the_fermi_level": {"−1.5 to 0 eV": 0.65, "−0.3 to 0 eV": 0.49, "0 to 0.3 eV": 0.59, "0 to 1.5 eV": 0.58}, "shares_at_the_fermi_level_percent": {"Pt 5d": 67, "Ba 5d": 10, "Cu 3d": 4, "the rest": 19}, "states_at_the_fermi_level_per_eV_per_atom_of_its_element": {"Ba 5d": 0.27, "Pt 5d": 0.96, "Cu 3d": 0.11}}, "ground_state": {"method": "r²SCAN", "program": "our DFT code", "energy_above_hull_meV_per_atom": 101, "magnetic_order": "none"}, "notes_on_the_results": {"notes": ["Within 1.5 eV of the Fermi level the density of states, per eV and atom and averaged over about 0.1 eV, is highest (1.88) at −1.40 eV. It stays above half of that from −1.53 to −1.23 eV, which reaches beyond those 1.5 eV. Within 1.5 eV of the Fermi level it is lowest (0.25) at −0.30 eV."]}, "run_times": {"this_property": ["Our DFT code, r²SCAN single point with density of states, 2 runs (4 atoms, 10×10×10 k-mesh, 17×17×17 k-mesh for the density of states): 67 to 77 s each on 4 vCPUs (AMD EPYC).", "Of these, the runs added for the analysis of the shells (methods run: r²SCAN) used 4.5 vCPU-minutes.", "Of these, the runs added for the analysis of the Fermi level (methods run: r²SCAN) used 5.1 vCPU-minutes.", "A calculation may also rest on runs that weren't added for it."]}}